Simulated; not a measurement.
{"formula": "Ti2MnPdPt2Al2", "space_group": "P-4m2", "property": "plasma frequency and Fermi velocity", "method": {"name": "r²SCAN", "program": "The DFT code and BoltzTraP2 26.3.1", "known_error": "In our tests on 28 metals, its plasma frequencies missed the measured ones by 13% in the median and were mostly too high, most of all in the magnets Fe and FeSn, at 1.7 and 2.6 times the measured."}, "notes": ["BoltzTraP2 interpolated the bands from 1432 irreducible k-points. The sums over the Fermi surface are at 300 K, without spin–orbit coupling. The plasma frequency is Drude's, unscreened. All electrons are taken to have one mean free path λ, which isn't calculated. Correlations that make electrons heavier are left out.", "These are the figures of the magnetic order that is given, and can change much with that order.", "The remaining notes are on the crystal's structure and ground state.", "r²SCAN can give a metal moments that are too large, or that the real one lacks, and can choose the wrong order."], "values": {"plasma_frequency_eV": 2.81, "rms_fermi_velocity_1e5_m_per_s": 2.89, "resistivity_times_mean_free_path_1e-16_ohm_m2": 19.3, "lowest_plasma_frequency_eV": 2.75, "highest_plasma_frequency_eV": 2.91, "resistivity_times_mean_free_path_along_best_axis_1e-16_ohm_m2": 18.0, "resistivity_times_mean_free_path_along_worst_axis_1e-16_ohm_m2": 20.0}, "structure": {"cell": {"a": 4.368, "c": 6.194}, "sites": [["Ti", "2g", 0, 0.5, 0.2455], ["Mn", "1a", 0, 0, 0], ["Pd", "1c", 0.5, 0.5, 0.5], ["Pt", "1b", 0.5, 0.5, 0], ["Pt", "1d", 0, 0, 0.5], ["Al", "2g", 0, 0.5, 0.748]], "relaxed_in": "r²SCAN", "starting_structure": "a calculated one from the Open Quantum Materials Database"}, "ground_state": {"method": "r²SCAN", "program": "dft", "energy_above_hull_meV_per_atom": 47, "magnetic_order": "antiferromagnetic"}, "notes_on_the_results": {"notes": ["The plasma frequency is 2.75 eV in the ab plane and 2.91 along c, with a root mean square of 2.81. On their own k-mesh, these sums have 0.53 states per eV and atom at the Fermi level.", "The resistivity times λ is 20.0 × 10⁻¹⁶ Ω m² in the ab plane and 18.0 along c, with a harmonic mean of 19.3."]}, "run_times": {"this_property": ["r²SCAN single point with band energies, 13 runs (16 atoms, 360 k-points, spin-polarised): from 28 s (bands at 45 k-points) to 1.7 min (bands at 320 k-points) on 16 vCPUs, summing to 15 min.", "BoltzTraP2, band interpolation and Boltzmann transport, 5 runs (16 atoms, 28 bands): from 6 s (100 irreducible k-points) to 24 s (1,432 irreducible k-points) on 4 vCPUs (Intel Xeon), summing to 51 s.", "Together these used 4.0 vCPU-hours."]}}